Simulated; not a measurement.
{"formula": "La6SnSe3S2", "space_group": "C2/m", "property": "electric field gradients and quadrupole couplings", "method": {"name": "r²SCAN+rVV10", "program": "dft", "known_error": "In our tests on 74 crystals, 83 quadrupole couplings of various elements lay typically 10% from the measured ones, and within 25% four times in five, though small ones can be far off."}, "notes": ["The gradients are for atoms at rest. Vzz is the tensor's principal value of largest size. A coupling is the size of eQVzz/h, for the isotope's tabulated quadrupole moment Q (Stone, IAEA, INDC(NDS)-0833, 2021). A site's number counts its element's sites in the structure's order.", "Spin–orbit coupling is left out, which can move the gradients at and beside Sn. In our tests it moved some heavy elements' by next to nothing, and Bi's in Bi₂Se₃ by over half."], "caution": "Some of these results are doubtful; see the notes after them.", "values": {"sites": {"La1": {"Vzz_1e21_V_per_m2": -7.76, "asymmetry": 0.05, "Vzz_axis": "along its bonds to Se and Sn", "isotope": "139La", "quadrupole_coupling_size_MHz": 38.7, "highest_NQR_line_MHz": 8.28}, "La2": {"Vzz_1e21_V_per_m2": 0.83, "asymmetry": 0.27, "Vzz_axis": "at 61° to its shortest bond (to S)", "isotope": "139La", "quadrupole_coupling_size_MHz": 4.12, "highest_NQR_line_MHz": 0.877}, "La3": {"Vzz_1e21_V_per_m2": 7.66, "asymmetry": 0.25, "Vzz_axis": "along its bonds to S and Se", "isotope": "139La", "quadrupole_coupling_size_MHz": 38.2, "highest_NQR_line_MHz": 8.13}, "Sn": {"Vzz_1e21_V_per_m2": -1.18, "asymmetry": 0.42}, "Se1": {"Vzz_1e21_V_per_m2": 3.54, "asymmetry": 0.87}, "Se2": {"Vzz_1e21_V_per_m2": -2.12, "asymmetry": 0.34}, "S": {"Vzz_1e21_V_per_m2": -0.7, "asymmetry": 0.29, "isotope": "33S", "quadrupole_coupling_size_MHz": 1.18, "highest_NQR_line_MHz": 0.597}}}, "structure": {"cell": {"a": 18.842, "b": 4.322, "c": 8.629, "beta": 103.59}, "sites": [["La", "4i", 0.1697, 0, 0.0956], ["La", "4i", 0.1704, 0, 0.5755], ["La", "4i", 0.4954, 0, 0.7405], ["Sn", "2a", 0, 0, 0], ["Se", "2c", 0, 0, 0.5], ["Se", "4i", 0.3355, 0, 0.1691], ["S", "4i", 0.3313, 0, 0.6637]], "relaxed_in": "r²SCAN+rVV10", "starting_structure": "a calculated one from the Alexandria database"}, "ground_state": {"method": "r²SCAN+rVV10", "program": "dft", "energy_above_hull_meV_per_atom": 37, "magnetic_order": "none"}, "notes_on_the_results": {"notes": ["At La2, a coarser mesh of k-points changes the gradient by 9%.", "At Sn, Se1, Se2 and S, a coarser mesh of k-points may change the gradient by up to a quarter, or by 0.04 × 10²¹ V/m² where it is small.", "Where the asymmetry is near 1, Vzz's sign and axis say little."]}, "run_times": {"this_property": ["r²SCAN+rVV10 single point with electric field gradients, 2 runs (12 atoms): 23 s (288 k-points) and 32 s (600 k-points) on 16 vCPUs (AMD EPYC)."]}}